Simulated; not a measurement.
{"formula": "K2BiPuS4", "space_group": "P2/m", "property": "Bader charges", "method": {"name": "r²SCAN+rVV10, with Bader's analysis of the density", "program": "our DFT code", "known_error": "In our tests on over 100 crystals, our DFT code's and VASP's mean charges of an element differed by 0.01 e in the median, and by about 0.3 e at most, in perchlorates, where our DFT code's match a calculation with all the electrons."}, "notes": ["Sites are numbered by element in the order of the structure's list, and are given only where an element's atoms differ by 0.05 e or more.", "A Bader charge is not an oxidation state: in a salt it's usually smaller, and in an alloy it also counts how the atoms share the space.", "Our own script averages the atoms' charges, and gives any maximum of the density on a bond between two like atoms of a non-metal or metalloid to those atoms.", "The values leave out spin–orbit coupling.", "The remaining notes are on the crystal's structure and ground state.", "A partly filled 5f shell has several states in r²SCAN, and a calculation can end in one that is up to 0.1 eV per atom above the lowest, with another gap and another ranking of the magnetic orders.", "r²SCAN puts the filled 5f levels of plutonium too high and the empty ones too low, so the real gap may be much wider than r²SCAN's.", "The ground state's two gaps alone don't show whether spin–orbit coupling has inverted the bands.", "With spin–orbit coupling a gap in r²SCAN+rVV10 is usually too narrow, unless the bands are inverted, so it needn't be nearer the real one than the gap without.", "r²SCAN+rVV10 can choose the wrong magnetic order, or give one to a crystal that really has none."], "caution": "The crystal's structure or ground state is in some doubt; see the notes after the results.", "structure": {"cell": {"a": 7.142, "b": 4.142, "c": 7.636, "beta": 108.17}, "sites": [["K", "1a", 0, 0, 0], ["K", "1e", 0.5, 0.5, 0], ["Bi", "1f", 0, 0.5, 0.5], ["Pu", "1g", 0.5, 0, 0.5], ["S", "2m", 0.2402, 0, 0.7112], ["S", "2n", 0.2671, 0.5, 0.2913]], "relaxed_in": "r²SCAN+rVV10", "starting_structure": "a calculated one from the Alexandria database"}, "values": {"mean_charges_e": {"K": 0.8, "Bi": 1.38, "Pu": 1.83, "S": -1.2}, "charges_of_unlike_sites_e": {"S1": -1.16, "S2": -1.24}, "mean_basin_volumes_Å3": {"K": 20.9, "Bi": 22.3, "Pu": 20.8, "S": 32.4}}, "ground_state": {"method": "r²SCAN+rVV10", "program": "our DFT code", "energy_above_hull_meV_per_atom": 0, "magnetic_order": "antiferromagnetic"}, "notes_on_the_results": {"notes": ["The remaining notes are on the crystal's structure and ground state.", "The ground state's moments on plutonium are the spins alone, without the orbital moments that spin–orbit coupling brings. The real moments on plutonium, and their order, may be quite different, or they may vanish."]}, "run_times": {"this_property": ["Our DFT code, r²SCAN+rVV10 single point with Bader charges (16 atoms, 105 k-points, spin-polarised): 56 s on 16 vCPUs (Intel Xeon)."]}}